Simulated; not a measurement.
{"formula": "RhCuGe", "space_group": "P4/nmm", "property": "band gap", "method": {"name": "HSE06, without phonons or spin–orbit coupling", "program": "dft", "known_error": "In our tests HSE06 closed several narrow gaps, of up to 0.3 eV, and an optical one of 0.75 eV. A zero can also be false where the real crystal has a lower symmetry."}, "values": {"band_gap_eV": 0.0}, "structure": {"origin_choice": 2, "cell": {"a": 3.569, "c": 6.331}, "sites": [["Rh", "2c", 0.25, 0.25, 0.3461], ["Cu", "2a", 0.75, 0.25, 0], ["Ge", "2c", 0.25, 0.25, 0.7251]], "relaxed_in": "r²SCAN", "starting_structure": "a calculated one from the Alexandria database"}, "ground_state": {"method": "r²SCAN", "program": "dft", "energy_above_hull_meV_per_atom": 55, "band_gap_eV": 0.0, "magnetic_order": "none"}, "run_times": {"this_property": ["HSE06 single point with band energies (6 atoms, 216 k-points, bands at 4 k-points): 16 s on 16 vCPUs (AMD EPYC)."]}}